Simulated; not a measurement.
{"reaction": "Zr(OiPr)4 → Zr(OH)(OiPr)3 + propene", "what": "Loss of an alkene from OiPr in tetraisopropoxozirconium, in the gas", "ligands": {"OiPr": "isopropoxo", "OH": "hydroxo"}, "about": "Each species is calculated as one uncharged molecule in vacuum, in its lowest form found, whatever its form in a real solid, liquid or vapour. Molecules are chosen to fill series, and some have never been made.", "series": ["Loss of an alkene from OiPr in M(OiPr)4, in the gas", "Loss of an alkene from X in ZrX4, in the gas", "Loss of an alkene from OiPr in Zr(OiPr)3Z, in the gas", "Loss of an alkene from OiPr in Zr(OiPr)Z3, in the gas"], "method": {"program": "The DFT code, in Gaussian basis sets, with all electrons and scalar relativity (X2C).", "structures": "Shapes, conformers and spins were searched with the learned potential OrbMol-v2. The lowest few of each spin were then relaxed in PBE0-D3(BJ), which also gave the harmonic vibrations. That used x2c-TZVPPall on C and H, and the energies' basis on other atoms.", "energies": "Single points on those structures, each with a search for lower electronic states, in x2c-TZVPPall (quadruple zeta from K on) with added diffuse functions, and with no counterpoise correction. Open shells are unrestricted, and so is a singlet where that lowers it. Each species has the spin that is lowest in ωB97M-V, which is the main method. ωB97M(2) is a double hybrid.", "thermal_terms": "An ideal gas at 1 bar, of rigid rotors with PBE0-D3(BJ)'s unscaled harmonic vibrations. The entropy of modes under about 100 cm⁻¹ is damped by Grimme's formula. Only one conformer counts, so entropies and free energies of floppy molecules are rough. All the methods share these terms, and the spin–orbit shift.", "charges_and_bond_orders": "Intrinsic charges and spin populations come from the DFT code's own form of intrinsic atomic orbitals, and bond orders are Wiberg–Mayer indices in similar orbitals.", "spin_orbit_coupling": "Its shift is that of self-consistent two-component PBE0, in a triple-zeta basis with spin–orbit core potentials on heavy atoms. A light degenerate radical has its first-order lowering instead, and a free F, Cl or Br atom has its hydride's shift plus that lowering (an atom's from the DFT code's built-in PBE atom)."}, "check_against_measurements": "This kind of step is unchecked, as the check had no such case. On 16 measured enthalpies of reductive elimination (of H2, CH4, SiH4 or a halogen, mostly from groups 13 and 14), ωB97M-V is off by a mean of 11 kJ/mol (3.7%), and passes the marks that were set beforehand.", "check_of_the_search": "Of 139 random reactions that were searched again, with 2.5 times the effort and other random starts, 0 of 263 species and 2 of 32 saddles came out over 4 kJ/mol lower. The largest fall in a barrier was 41 kJ/mol (13%). The reaction enthalpies moved by a mean of 0.1 kJ/mol (0.04%). That leaves out 1 whose repeat hadn't ended.", "doubts": ["Some of these results are doubtful; see the notes after them."], "products_less_reactants": {"enthalpy_at_298_K_kJ_per_mol": {"ωB97M-V": 67.3, "PBE0-D3(BJ)": 78.2, "r²SCAN-D4": 73.4, "ωB97M(2)": 71.8}, "agreement": "The 4 values agree on its sign. They span 11 kJ/mol, or 16% of ωB97M-V's.", "its_parts_kJ_per_mol": {"ωB97M-V electronic energy": 79.7, "spin–orbit shift": 0.0, "PBE0-D3(BJ) zero-point energy": -16.3, "heating to 298 K": 3.8}, "PBE0-D3(BJ)_entropy_at_298_K_J_per_mol_K": 187, "ωB97M-V_Gibbs_energy_at_1_bar_kJ_per_mol": {"298 K": 11, "500 K": -28, "700 K": -68}, "D3(BJ)_dispersion's_part_of_PBE0's_value_kJ_per_mol": 9.8}, "barrier": {"path": "One step, in the reactant's spin, in which a hydrogen moves from the alkyl group's second carbon to the ligand's donor atom, whose bond to that group breaks. No other mechanism was searched, and one may be faster.", "search": "It's the lowest found in 48 tries with the learned potential OrbMol-v2, refined in PBE0-D3(BJ). Only the potential's own saddle, which lies close by, was followed downhill to both sides.", "check_against_measurements": "This kind of step is unchecked, as the check had no such case. A check on 9 measured activation energies (of β-hydride elimination from alkyls of B, Al and Ga, and of the decay of SiH4, Si2H6 and GeH4) missed its marks, as only 5 gave a saddle in PBE0. With ωB97M-V added for such saddles, 9 of the same cases give one, and ωB97M-V is off by a mean of 10 kJ/mol (6.3%), and most on Si2H6, whose saddle lies under its products. Its changes between like molecules are 83% off, and too few are clear for a verdict.", "from_the_separate_reactants_to_the_saddle_without_tunnelling": {"enthalpy_at_298_K_kJ_per_mol": {"ωB97M-V": 268.8, "PBE0-D3(BJ)": 262.8, "r²SCAN-D4": 245.0, "ωB97M(2)": 268.2}, "agreement": "The 4 values agree on its sign. They span 24 kJ/mol, or 9% of ωB97M-V's.", "its_parts_kJ_per_mol": {"ωB97M-V electronic energy": 289.4, "spin–orbit shift": 0.0, "PBE0-D3(BJ) zero-point energy": -20.9, "heating to 298 K": 0.3}, "PBE0-D3(BJ)_entropy_at_298_K_J_per_mol_K": 3, "ωB97M-V_Gibbs_energy_at_1_bar_kJ_per_mol": {"298 K": 268, "500 K": 267, "700 K": 266}, "D3(BJ)_dispersion's_part_of_PBE0's_value_kJ_per_mol": -1.6}, "saddle_in_PBE0-D3(BJ)": {"imaginary_wavenumber_cm⁻¹": 1799, "breaking": [{"bond": "C–H", "length_Å": 1.309, "order": 0.45}, {"bond": "O–C", "length_Å": 2.024, "order": 0.35}], "forming": [{"bond": "O–H", "length_Å": 1.349, "order": 0.3}], "moving_hydrogen's_intrinsic_charge_e": 0.34, "centre's_intrinsic_charge_e": 1.57, "atoms_Å": "Zr 0.000 0.000 0.000; C -2.031 3.763 -0.504; C -1.438 2.628 -1.320; C -2.493 1.932 -2.162; O -0.815 1.712 -0.469; H -2.812 3.382 0.158; H -2.472 4.522 -1.153; H -1.260 4.236 0.106; H -0.677 3.049 -1.992; H -2.969 2.631 -2.853; H -2.048 1.122 -2.743; H -3.263 1.503 -1.516; C 3.277 -1.908 -1.252; C 3.143 -0.435 -0.908; C 3.953 -0.065 0.321; O 1.801 -0.113 -0.712; H 2.673 -2.150 -2.128; H 4.316 -2.169 -1.465; H 2.931 -2.520 -0.416; H 3.512 0.155 -1.760; H 5.013 -0.278 0.172; H 3.841 0.998 0.543; H 3.601 -0.634 1.185; C -0.797 -3.846 -0.750; C -1.697 -2.657 -1.034; C -3.024 -2.763 -0.305; O -1.052 -1.476 -0.671; H -0.593 -3.913 0.321; H -1.265 -4.779 -1.072; H 0.154 -3.736 -1.275; H -1.895 -2.620 -2.114; H -2.855 -2.804 0.773; H -3.646 -1.893 -0.522; H -3.567 -3.661 -0.607; C -0.372 0.032 4.366; C -0.354 1.146 3.508; C -1.582 1.829 3.050; O 0.044 -0.052 1.926; H 0.498 -0.160 4.981; H -0.153 -0.491 3.186; H -1.330 -0.291 4.758; H 0.580 1.675 3.362; H -2.427 1.140 3.026; H -1.810 2.614 3.782; H -1.456 2.293 2.074"}}, "rates": {"method": "Transition-state theory for this one path, with no tunnelling or recrossing. It's capped where the step or its reverse would outrun the collisions of hard spheres 5 Å across. It's the forward rate alone, in the high-pressure limit, so a small molecule at a reactor's pressure can be far slower, and a surface far faster. The rates aren't checked against measurements, and an error of 10 kJ/mol changes one 8-fold at 300 °C. The methods share their entropies, whose error can be tenfold too, and isn't in the spread.", "200 °C": {"log10_of_the_rate_per_s": {"ωB97M-V": -16.5, "PBE0-D3(BJ)": -15.8, "r²SCAN-D4": -13.9, "ωB97M(2)": -16.4}, "spread_across_methods_in_powers_of_ten": 2.6, "in_ωB97M-V": {"set_by": "the saddle", "ΔH_kJ_per_mol": 270, "log10_of_the_prefactor_of_exp(−ΔH/RT)_per_s": 13.3}}, "300 °C": {"log10_of_the_rate_per_s": {"ωB97M-V": -11.2, "PBE0-D3(BJ)": -10.7, "r²SCAN-D4": -9.0, "ωB97M(2)": -11.2}, "spread_across_methods_in_powers_of_ten": 2.2, "in_ωB97M-V": {"set_by": "the saddle", "ΔH_kJ_per_mol": 270, "log10_of_the_prefactor_of_exp(−ΔH/RT)_per_s": 13.4}}, "400 °C": {"log10_of_the_rate_per_s": {"ωB97M-V": -7.5, "PBE0-D3(BJ)": -7.0, "r²SCAN-D4": -5.6, "ωB97M(2)": -7.4}, "spread_across_methods_in_powers_of_ten": 1.8, "in_ωB97M-V": {"set_by": "the saddle", "ΔH_kJ_per_mol": 270, "log10_of_the_prefactor_of_exp(−ΔH/RT)_per_s": 13.5}}}, "species": [{"species": "Zr(OiPr)4", "name": "tetraisopropoxozirconium", "formula": "C12H28O4Zr", "spin": "singlet", "starts_relaxed": {"by the learned potential": 48, "by DFT, until clearly higher": 2}, "in_PBE0-D3(BJ)": {"bonds_to_the_centre": [{"ligand": "OiPr", "count": 4, "distances_Å": {"Zr–O": 1.925}, "bond_order": 0.96, "relaxed_force_constant_N_per_m": 365, "ligand's_intrinsic_charge_e": -0.4}], "angles_degrees": {"O–Zr–O": [109, 110]}, "centre's_charge_e": {"intrinsic": 1.58, "Bader": 2.64}, "dipole_moment_D": 0.3, "highest_filled_level_eV": -7.37, "orbital_gap_eV": 7.09, "zero_point_energy_kJ_per_mol": 1026.6, "entropy_at_298_K_J_per_mol_K": 734, "strongest_harmonic_infrared_bands_[cm⁻¹,km/mol]": [[561, 245], [1048, 629], [1181, 274], [1203, 1596], [3125, 256]], "atoms_Å": "Zr 0.000 0.000 0.000; C -1.900 3.498 -0.674; C -1.552 2.406 -1.668; C -2.788 1.805 -2.311; O -0.813 1.406 -1.033; H -2.528 3.093 0.123; H -2.440 4.312 -1.161; H -0.994 3.905 -0.222; H -0.922 2.839 -2.457; H -3.352 2.564 -2.856; H -2.509 1.013 -3.007; H -3.437 1.375 -1.545; C 4.011 -0.273 0.479; C 3.213 -0.122 -0.803; C 3.539 1.171 -1.526; O 1.848 -0.177 -0.520; H 3.752 -1.206 0.982; H 5.083 -0.277 0.273; H 3.791 0.555 1.157; H 3.454 -0.964 -1.466; H 4.594 1.208 -1.804; H 2.938 1.264 -2.432; H 3.321 2.026 -0.881; C -2.673 -2.506 -1.709; C -1.609 -2.823 -0.675; C -0.616 -3.854 -1.178; O -0.938 -1.655 -0.312; H -2.209 -2.116 -2.618; H -3.244 -3.400 -1.969; H -3.364 -1.753 -1.327; H -2.102 -3.222 0.223; H -0.115 -3.485 -2.076; H 0.143 -4.053 -0.420; H -1.117 -4.793 -1.421; C -1.173 2.057 3.278; C -0.121 0.969 3.166; C 1.261 1.472 3.538; O -0.106 0.455 1.869; H -2.154 1.669 2.999; H -0.928 2.885 2.608; H -1.230 2.442 4.298; H -0.391 0.151 3.849; H 1.549 2.295 2.879; H 1.283 1.831 4.569; H 1.998 0.674 3.432"}}, {"species": "Zr(OH)(OiPr)3", "name": "hydroxotriisopropoxozirconium", "formula": "C9H22O4Zr", "spin": "singlet", "starts_relaxed": {"by the learned potential": 64, "by DFT, until clearly higher": 2}, "in_PBE0-D3(BJ)": {"bonds_to_the_centre": [{"ligand": "OH", "count": 1, "distances_Å": {"Zr–O": 1.939}, "bond_order": 0.93, "relaxed_force_constant_N_per_m": 193, "ligand's_intrinsic_charge_e": -0.44}, {"ligand": "OiPr", "count": 3, "distances_Å": {"Zr–O": 1.923}, "bond_order": 0.97, "relaxed_force_constant_N_per_m": 356, "ligand's_intrinsic_charge_e": -0.39}], "angles_degrees": {"O–Zr–O": [108, 109, 110, 111]}, "centre's_charge_e": {"intrinsic": 1.61, "Bader": 2.66}, "dipole_moment_D": 0.74, "highest_filled_level_eV": -7.46, "orbital_gap_eV": 7.18, "zero_point_energy_kJ_per_mol": 801.0, "entropy_at_298_K_J_per_mol_K": 657, "strongest_harmonic_infrared_bands_[cm⁻¹,km/mol]": [[677, 269], [1047, 336], [1181, 262], [1200, 753], [4036, 220]], "atoms_Å": "Zr 0.000 0.000 0.000; O -0.437 1.625 -0.964; H -0.824 2.361 -1.423; C -0.987 -1.649 3.470; C -1.253 -0.216 3.047; C -0.541 0.782 3.940; O -0.859 -0.031 1.720; H -1.335 -1.828 4.489; H 0.086 -1.856 3.431; H -1.496 -2.345 2.802; H -2.335 -0.030 3.105; H 0.538 0.614 3.903; H -0.742 1.802 3.608; H -0.872 0.684 4.976; C 3.610 -1.758 0.100; C 3.223 -0.387 0.622; C 3.396 -0.280 2.125; O 1.900 -0.103 0.276; H 2.994 -2.526 0.573; H 3.458 -1.812 -0.979; H 4.658 -1.976 0.314; H 3.864 0.365 0.141; H 4.435 -0.452 2.413; H 2.771 -1.023 2.627; H 3.099 0.710 2.474; C -1.345 -3.725 -0.362; C -0.847 -2.829 -1.481; C 0.381 -3.401 -2.164; O -0.562 -1.557 -0.980; H -2.218 -3.283 0.120; H -1.622 -4.710 -0.744; H -0.564 -3.853 0.391; H -1.646 -2.724 -2.228; H 0.164 -4.376 -2.604; H 0.723 -2.733 -2.955; H 1.191 -3.520 -1.441"}}, {"species": "propene", "name": "propene", "formula": "C3H6", "smiles": "C=CC", "spin": "singlet"}], "notes_on_the_results": {"doubts": ["In PBE0-D3(BJ), Zr(OH)(OiPr)3 keeps 2 stray imaginary modes, of up to 65i cm⁻¹, which pushing the atoms that way didn't remove."]}, "run_times": ["search over shapes, conformers and spins, with the learned potential OrbMol-v2, 3 runs (9 to 45 atoms): 18 to 540 s each on 4 vCPUs (AMD EPYC).", "PBE0-D3(BJ) relaxations and vibrations, in the DFT code, 2 runs (36 to 45 atoms): 788 to 1,026 s each on 16 vCPUs (AMD EPYC).", "single points in four functionals, with PBE0's charges and bond orders, in the DFT code, 3 runs (36 to 45 atoms): 327 to 415 s each on 16 vCPUs (AMD EPYC).", "PBE0-D3(BJ) relaxations and vibrations, in the DFT code (9 atoms): 12 s on 4 vCPUs (AMD EPYC).", "single points in four functionals, with PBE0's charges and bond orders, in the DFT code (9 atoms): 27 s on 4 vCPUs (AMD EPYC).", "PBE0 single points without and with spin–orbit coupling, in the DFT code, 3 runs (36 to 45 atoms): 36 to 58 s each on 16 vCPUs (AMD EPYC).", "PBE0 single points without and with spin–orbit coupling, in the DFT code (9 atoms): 4 s on 4 vCPUs (AMD EPYC).", "search for the saddle point, with the learned potential OrbMol-v2 (45 atoms): 1,363 s on 4 vCPUs (AMD EPYC).", "PBE0-D3(BJ) saddle search and vibrations, in the DFT code (45 atoms): 665 s on 16 vCPUs (AMD EPYC)."]}